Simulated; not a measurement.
{"formula": "KCuSe", "space_group": "P6_3/mmc", "property": "lattice thermal conductivity", "of": {"temperature_K": 300}, "method": {"name": "the phonons' Boltzmann equation with three-phonon, four-phonon and isotope scattering, and wave-like tunnelling between branches, on forces from r²SCAN", "program": "The DFT code, phono3py 4.13 and FourPhonon 1.3, with our own scripts for the force constants", "known_error": "In our test of r²SCAN near 300 K on 44 crystals that are bonded in three dimensions, it lay typically 13% above single crystals' measured values and 50% above polycrystals', and one in ten was off by a factor of 2."}, "notes": ["The conductivity is a mean over directions, for the perfect lattice as it is at 0 K, whether or not that survives to this temperature.", "The force constants were fitted to the forces in 92 randomly displaced supercells, with Born charges found by perturbation theory with r²SCAN.", "The strongest bonds set the cubic forces' share, which says little of a loosely held atom.", "The carriers' medians are weighted by the heat that each mode carries, and that of the free path needn't be the product of the other two. These medians follow whichever modes still carry the heat, so more scattering can raise them.", "The carriers' speed along a direction is only its part that way, and the figures that name no direction are of the mean.", "Branches are counted from the lowest at each wavevector.", "The phonons' mesh has 2,023 wavevectors, and a listed mode's share of the heat is that of all its equivalent wavevectors together. The modes nearest Γ also stand for the longer waves that the mesh misses, so their shares, and those of the lowest frequencies, depend on the mesh.", "Tunnelling between branches is in the conductivity, and is left out of the shares of the heat and of the medians.", "Wavevectors q are in the reciprocal axes of the conventional cell.", "The remaining notes are on the crystal's structure and ground state.", "A real form can lie above another if it is made at high pressure or temperature. DFT can also misrank two forms, as r²SCAN puts rutile above anatase, and hcp Co above bcc.", "r²SCAN puts Cu's and Ag's filled d levels too high, so such a compound's gap is typically 0.6 to 1.1 eV too narrow, and can close."], "caution": "Some of these results are doubtful; see the notes after them.", "structure": {"cell": {"a": 4.157, "c": 9.654}, "sites": [["K", "2a", 0, 0, 0], ["Cu", "2c", "1/3", "2/3", 0.25], ["Se", "2d", "1/3", "2/3", 0.75]], "relaxed_in": "r²SCAN", "starting_structure": "a measured one from the Crystallography Open Database"}, "values": {"conductivity_W_per_m_K": 2.8, "conductivity_by_axis_W_per_m_K": {"a": 3.5, "b": 3.5, "c": 1.5}, "isotopically_pure_conductivity_W_per_m_K": 2.9, "conductivity_in_100_nm_grains_W_per_m_K": 2.0, "conductivity_by_axis_within_one_100_nm_grain_W_per_m_K": {"a": 2.5, "b": 2.5, "c": 1.1}, "frequency_below_which_heat_is_carried_in_100_nm_grains_cm-1": {"50%": 63, "90%": 114}, "percent_of_heat_by_the_lowest_three_branches_in_100_nm_grains": 50, "lattice_thermal_diffusivity_mm2_per_s": 1.7, "isochoric_heat_capacity_MJ_per_m3_K": 1.66, "heat_carriers": {"median_free_path_nm": 22, "median_speed_km_per_s": 2.4, "median_lifetime_ps": 8.2, "percent_of_heat_capacity_that_carries_half_the_heat": 1.2}, "heat_carriers_along_the_best_direction": {"median_speed_km_per_s": 2.1, "median_lifetime_ps": 8.1, "percent_of_heat_capacity_that_carries_half_the_heat": 0.74}, "heat_carriers_along_the_worst_direction": {"median_speed_km_per_s": 1.6, "median_lifetime_ps": 8.9, "percent_of_heat_capacity_that_carries_half_the_heat": 0.52}, "frequency_below_which_heat_is_carried_cm-1": {"50%": 54, "90%": 108}, "percent_of_heat_by_frequency_cm-1": {"0 to 20": 12, "20 to 40": 22, "40 to 60": 25, "60 to 80": 20, "80 to 100": 8, "100 to 120": 8, "120 to 140": 3, "over 140": 3}, "percent_of_heat_by_branch": {"1": 12, "2": 21, "3": 26, "4": 11, "5": 12, "6": 6, "7 to 18": 12}, "modes_that_carry_the_most_heat": [{"branch": 3, "at": "q = (1/17, 0, 0)", "equivalent_wavevectors": 6, "frequency_cm-1": 27, "speed_km_per_s": 4.9, "lifetime_ps": 50, "percent_of_heat": 6.9}, {"branch": 2, "at": "q = (1/17, 0, 0)", "equivalent_wavevectors": 6, "frequency_cm-1": 15, "speed_km_per_s": 2.7, "lifetime_ps": 93, "percent_of_heat": 3.9}, {"branch": 3, "at": "q = (1/17, 0, 1/7)", "equivalent_wavevectors": 12, "frequency_cm-1": 30, "speed_km_per_s": 4.5, "lifetime_ps": 15, "percent_of_heat": 2.9}, {"branch": 1, "at": "q = (1/17, 0, 1/7)", "equivalent_wavevectors": 12, "frequency_cm-1": 18, "speed_km_per_s": 2.4, "lifetime_ps": 44, "percent_of_heat": 2.5}, {"branch": 3, "at": "q = (0, 0, 1/7)", "equivalent_wavevectors": 2, "frequency_cm-1": 17, "speed_km_per_s": 3.4, "lifetime_ps": 110, "percent_of_heat": 2.3}, {"branch": 3, "at": "q = (1/17, 1/17, 1/7)", "equivalent_wavevectors": 12, "frequency_cm-1": 48, "speed_km_per_s": 4.4, "lifetime_ps": 15, "percent_of_heat": 2.3}, {"branch": 4, "at": "q = (2/17, 1/17, 1/7)", "equivalent_wavevectors": 24, "frequency_cm-1": 69, "speed_km_per_s": 4.0, "lifetime_ps": 10, "percent_of_heat": 2.2}, {"branch": 3, "at": "q = (1/17, 1/17, 0)", "equivalent_wavevectors": 6, "frequency_cm-1": 46, "speed_km_per_s": 4.6, "lifetime_ps": 24, "percent_of_heat": 2.1}], "heat_capacity_weighted_anharmonic_linewidth_percent_of_frequency": 2.6, "cubic_forces_at_classical_thermal_displacements_percent_of_harmonic": 27, "four_phonon_percent_of_heat_carrying_phonons_scattering": 13, "tunnelling_percent_of_conductivity": 3}, "ground_state": {"method": "r²SCAN", "program": "dft", "energy_above_hull_meV_per_atom": 13, "magnetic_order": "none"}, "notes_on_the_results": {"notes": ["The conductivity would be 17% higher without four-phonon scattering, and 1% lower in the relaxation-time approximation.", "Our own correction for the longest sound waves, which phono3py's mesh samples poorly, gives 10% of the conductivity.", "The grains' walls are taken to scatter every phonon. The conductivity in grains includes 0.08 W/(m K) of tunnelling, which was calculated again with the walls' scattering added to the modes' widths. The values by axis within one grain include tunnelling.", "By the fitted force constants, the lowest optical mode at Γ is 51 cm⁻¹, moving the atoms mostly perpendicular to c, with 53% of its kinetic energy on Se and 47% on Cu; and the lowest mode of the waves that double the cell, at A, is 34 cm⁻¹, moving the atoms mostly perpendicular to c, with 46% of its kinetic energy on Se, 39% on Cu and 15% on K. Under 40 cm⁻¹ the fit can be off by tens of cm⁻¹, and can hide a weak instability. A mode can be low because its atoms are heavy, so these shares needn't show which atom is held most loosely.", "A separate calculation of its harmonic spectrum, by frozen waves, found no imaginary mode at its own wavevectors.", "The remaining notes are on the crystal's structure and ground state.", "Another structure of this formula, one from Alexandria in space group Cmcm, lies 8 meV per atom below the crystal."]}, "run_times": {"this_property": ["Drawing of randomly displaced supercells: 1 s on 4 vCPUs (AMD EPYC).", "r²SCAN single point, 90 runs: from 13 s (18 atoms, 16 k-points) to 38 s (30 atoms, 12 k-points) on 4 vCPUs (AMD EPYC), summing to 37 min.", "r²SCAN single point, 6 runs: from 12 s (18 atoms, 48 k-points) to 30 s (30 atoms, 36 k-points) on 16 vCPUs (AMD EPYC), summing to 1.9 min.", "r²SCAN DFPT permittivity and Born charges with their ground state (6 atoms, 324 k-points, further k-points of its own for the field's response): 24 s on 16 vCPUs (AMD EPYC).", "phono3py and FourPhonon, phonon Boltzmann transport with three-phonon scattering and randomly sampled four-phonon processes, after a fit of force constants to given forces (6 atoms, 2,023 three-phonon q-points): 2.7 min on 16 vCPUs (AMD EPYC).", "Together these used 3.8 vCPU-hours."]}}